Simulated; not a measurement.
{"formula": "Cu3NbSe2S2", "space_group": "Cmm2", "property": "point defect", "of": {"defect": "interstitial H"}, "method": {"name": "r²SCAN supercell at one k-point, searched from several starting structures in PBEsol, corrected for its size, and set against HSE06's band edges", "program": "VASP 6.6.1, with our DFT code for the band edges and the permittivity, and pydefect 0.10.1 for the correction", "known_error": "Hydrogen's levels were 0.07 eV from measured ones on average in eight semiconductors; formation energies were 0.5 eV off for Schottky and Frenkel pairs, nearly all in halides, and a like calculation of neutral oxygen vacancies was 0.8 eV off."}, "notes": ["Charges from +1 to −1 were calculated, in a supercell of 48 atoms whose images lie 9.8 Å apart. There, at one mean-value k-point, away from Γ, VASP relaxed eleven defect structures with PBEsol, and then, with r²SCAN, the best at each charge that the defect held. A relaxation stops, often at its first step in the second functional, once it is predicted to gain under 4 meV more in the first or 8 meV in the second, and that gain is counted. One that runs out of steps may have up to 50 meV left. The size correction (after Kumagai and Oba) uses a static permittivity of 6.8 to 6.9 by axis.", "H₂ is taken as no richer than at 1000 K and 1 bar, and all else is at 0 K. Steam and hydrogen's other gaseous compounds are counted only as solids at 0 K, so in a crystal that hydrogen reduces easily the true formation energy is higher.", "The remaining notes are on the crystal's structure and ground state.", "r²SCAN puts Cu's and Ag's filled d levels too high, so such a compound's gap is typically 0.6 to 1.1 eV too narrow, and can close."], "caution": "Some of these results are doubtful; see the notes after them.", "structure": {"cell": {"a": 7.763, "b": 8.004, "c": 5.568}, "sites": [["Cu", "2a", 0, 0, 0], ["Cu", "4c", 0.25, 0.25, 0.4815], ["Nb", "2a", 0, 0, 0.4952], ["Se", "4d", 0.2585, 0, 0.7445], ["S", "4e", 0, 0.2344, 0.2519]], "relaxed_in": "r²SCAN", "starting_structure": "a calculated one from the Materials Project"}, "values": {"host_band_gap_eV": 2.32, "stable_charges": [1, 0, -1], "transition_levels": [{"charges": "+1/0", "above_valence_band_eV": 1.25, "below_conduction_band_eV": 1.07}, {"charges": "0/-1", "above_valence_band_eV": 1.46, "below_conduction_band_eV": 0.86}], "formation_energy_with_fermi_level_at_valence_band_top_eV": {"+1": 0.91, "0": 2.16, "-1": 3.62}, "formation_energy_with_fermi_level_in_mid_gap_eV": 2.07, "growth_for_these_energies": {"favours_the_defect": "most", "chemical_potentials_from_elements_at_0_K_eV": {"H": -0.71}, "in_equilibrium_with": ["H₂ gas at 1000 K and 1 bar"]}, "unpaired_electrons": {"+1": 0, "0": 1, "-1": 0}, "capture_of_a_carrier": {"charge_before": 0, "captures": "hole", "zero_phonon_line_eV": 1.25, "relaxation_energy_eV": 0.73, "mean_phonon_energy_meV": null, "huang_rhys_factor": null, "classical_barrier_to_nonradiative_capture_eV": null, "emission_peak_if_radiative_eV": 0.52, "emission_width_at_300_K_eV": 0.48}}, "ground_state": {"method": "r²SCAN", "program": "our DFT code", "energy_above_hull_meV_per_atom": 0, "magnetic_order": "none"}, "notes_on_the_results": {"notes": ["Aligned by the mean electrostatic potential, HSE06's valence-band top lies 0.52 eV below r²SCAN's, and its conduction-band bottom 0.17 eV above r²SCAN's, whose gap is 1.63 eV with the supercell's settings. Unless it is said below, a deep level stays put while those edges move, so its depth changes by that edge's shift.", "At a charge of +1, it has 1 S at 1.38 Å. At a charge of 0, with one unpaired electron and 57% of the atoms' spin on one Cu, one Se, one H and one S, it has 1 Cu at 1.65 Å and 1 Nb at 2.00 Å. At a charge of −1, it has 1 Nb at 1.78 Å and 1 Cu at 2.16 Å.", "At a charge of 0 the defect can capture a hole from the valence-band top, which frees 1.25 eV. The atoms then rearrange, by 7.2 amu^½ Å in mass-weighted distance, and give 0.73 eV to phonons, so the emission peaks at 0.52 eV. An atom moves by 1.5 Å or more, so that distance is too long if a like site lies nearer. By the forces that set off that motion, the phonons' mean energy is 29 meV, and so the Huang–Rhys factor is 26. That makes the band 0.34 eV wide at half its height in the cold, and 0.48 eV at 300 K. The two states' parabolas cross 0.09 eV up, which is the classical barrier to capture without light. Any error in HSE06's gap passes into these energies. One pair of parabolas doesn't describe so long a move, so the phonons' energy, the Huang–Rhys factor and the barrier can't be trusted. In our tests in GaN, this method's emission peaks were 0.15 to 0.9 eV too low.", "The charge 0 is stable by only 0.10 eV, which is within this method's error, so it may not be stable at all. Only its likeliest places were calculated, so a lower one may have been missed. Only the nearest neighbours are listed, so longer bonds may be left out."]}, "run_times": {"this_property": ["Our DFT code, r²SCAN single point (8 atoms, 48 k-points): 9 s on 4 vCPUs (AMD EPYC).", "Our DFT code, HSE06 single point with band energies (8 atoms, 54 k-points, bands at 7 k-points): 76 s on 16 vCPUs (AMD EPYC).", "Our DFT code, r²SCAN single point with band energies (8 atoms, 108 k-points, bands at 4 k-points): 10 s on 4 vCPUs (AMD EPYC).", "Our DFT code, r²SCAN DFPT Γ-point phonons, permittivity and Born charges with their ground state (8 atoms, 96 k-points, further k-points of its own for the field's response): 42 s on 16 vCPUs (AMD EPYC).", "pydefect, finite-size charge corrections, 13 runs: 2 to 4 s each on 4 vCPUs, summing to 30 s.", "Its runs, timed or not, include those on the perfect crystal, and any on an element, but not those behind its hull of competing phases."]}}